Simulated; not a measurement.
{"formula": "Y2InC", "space_group": "R-3m", "property": "plasma frequency and Fermi velocity", "method": {"name": "r²SCAN", "program": "The DFT code and BoltzTraP2 26.3.1", "known_error": "In our tests on 28 metals, its plasma frequencies missed the measured ones by 13% in the median and were mostly too high, most of all in the magnets Fe and FeSn, at 1.7 and 2.6 times the measured."}, "notes": ["BoltzTraP2 interpolated the bands from 598 irreducible k-points. The sums over the Fermi surface are at 300 K, without spin–orbit coupling. The plasma frequency is Drude's, unscreened. All electrons are taken to have one mean free path λ, which isn't calculated. Correlations that make electrons heavier are left out."], "structure": {"cell": {"a": 3.613, "c": 24.279}, "sites": [["Y", "6c", 0, 0, 0.2224], ["In", "3a", 0, 0, 0], ["C", "3b", 0, 0, 0.5]], "relaxed_in": "r²SCAN", "starting_structure": "a calculated one from the Alexandria database"}, "values": {"plasma_frequency_eV": 3.35, "rms_fermi_velocity_1e5_m_per_s": 4.15, "resistivity_times_mean_free_path_1e-16_ohm_m2": 22.2, "lowest_plasma_frequency_eV": 2.04, "highest_plasma_frequency_eV": 3.84, "resistivity_times_mean_free_path_along_best_axis_1e-16_ohm_m2": 18.4, "resistivity_times_mean_free_path_along_worst_axis_1e-16_ohm_m2": 37.5}, "ground_state": {"method": "r²SCAN", "program": "dft", "energy_above_hull_meV_per_atom": 85, "magnetic_order": "none"}, "notes_on_the_results": {"notes": ["The plasma frequency is 3.84 eV in the ab plane and 2.04 along c, with a root mean square of 3.35. On their own k-mesh, these sums have 0.57 states per eV and atom at the Fermi level.", "The resistivity times λ is 18.4 × 10⁻¹⁶ Ω m² in the ab plane and 37.5 along c, with a harmonic mean of 22.2."]}, "run_times": {"this_property": ["r²SCAN single point with band energies, 4 runs (4 atoms, 578 k-points): from 7 s (bands at 111 k-points) to 24 s (bands at 320 k-points) on 4 vCPUs (Intel Xeon), summing to 54 s.", "r²SCAN single point with band energies (4 atoms, 578 k-points, bands at 598 k-points): 6 s on 16 vCPUs (AMD EPYC).", "BoltzTraP2, band interpolation and Boltzmann transport, 3 runs (4 atoms, 3 bands): from 7 s (111 irreducible k-points) to 7 s (598 irreducible k-points) on 4 vCPUs (AMD EPYC), summing to 21 s.", "Together these used 6.6 vCPU-minutes."]}}